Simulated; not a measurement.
{"formula": "Ni3Al", "space_group": "Pm-3m", "property": "relaxed structure and ground state", "method": {"name": "optB86b-vdW", "program": "VASP 6.6.1", "in_general": "The crystal is relaxed with density functional theory in VASP, a plane-wave PAW code, using optB86b-vdW, a nonlocal van der Waals functional, with spin. DFT starts from a learned potential's guess (PET-MAD or PET-OMat) where that lies near the starting structure, and from the starting structure too where the guess goes far. A few collinear magnetic orders are tried wherever a moment survives, and the relaxation keeps the starting symmetry unless such an order lowers it. All this is at 0 K, for perfectly ordered crystals, without zero-point energy, spin–orbit coupling or a Hubbard U. VASP gives the energies, forces and stresses, and our own optimiser moves the atoms and the cell, with the stress corrected for the finite cutoff.", "caveats": ["This functional's exchange is a GGA's, which makes a magnetic insulator's gap far too narrow, or closes it. In our test rev-vdW-DF2 gave NiCl₂ 1.0 eV, where HSE06 gave 4.2."]}, "notes": ["This functional's exchange is a GGA's, which makes a magnetic insulator's gap far too narrow, or closes it. In our test rev-vdW-DF2 gave NiCl₂ 1.0 eV, where HSE06 gave 4.2."], "caution": "Some of these results are doubtful; see the notes after them.", "values": {"volume_Å3_per_atom": 11.11, "density_g_per_cm3": 7.59, "formation_energy_eV_per_atom": -0.436, "band_gap_eV": 0.0, "magnetic_order": "ferromagnetic", "net_spin_moment_μB_per_formula_unit": 0.71, "largest_atomic_spin_moment_μB": 0.26}, "structure": {"cell": {"a": 3.542}, "sites": [["Ni", "3c", 0, 0.5, 0.5], ["Al", "1a", 0, 0, 0]], "relaxed_in": "optB86b-vdW", "starting_structure": "a calculated one from the Materials Project", "before_relaxation": {"space_group": "Pm-3m", "cell": {"a": 3.523}, "sites": [["Ni", "3c", 0, 0.5, 0.5], ["Al", "1a", 0, 0, 0]]}}, "notes_on_the_results": {"notes": ["Relaxed Ni₃Al: space group Pm-3m, 4 atoms in the primitive cell, 11.11 Å³ per atom, 7.59 g/cm³", "Neighbours: Ni has 8 Ni at 2.50 Å and 4 Al at 2.50 Å [cuboctahedron]. Al has 12 Ni at 2.50 Å [cuboctahedron]. The shortest Al–Al distance is 3.54 Å.", "Formation energy: −0.436 eV per atom, from ferromagnetic fcc Ni (space group Fm-3m) and fcc Al (space group Fm-3m).", "Magnetism: ferromagnetic, with a net moment of 0.71 μB per formula unit (μ₀M = 0.187 T). The moments within atomic spheres, whose radii are about 0.4 of each atom's shortest bond and so grow with it, are Ni 0.26 μB. DFT often gives a metal weak moments that the real one lacks, so these may not be real.", "This is the lowest state found from seven collinear starts. On the structure relaxed from parallel spins, rougher runs with fewer k-points give the states these energies in meV per Ni: parallel, 0; no moments, +5.7. With each relaxed and with the full k-points, the best other state lies 5.5 meV per Ni higher.", "Band gap (optB86b-vdW): none, so it is a metal. The density of states at the Fermi level, averaged over about 0.1 eV, is 0.86 per eV per atom. Its spin polarisation is 58%, in favour of the minority spin."]}, "run_times": {"this_calculation": ["VASP, optB86b-vdW single point, 10 runs (light settings): from 16 s (4 atoms, 500 k-points) to 1.8 min (8 atoms, 250 k-points, spin-polarised) on 16 vCPUs, summing to 8.3 min.", "The learned potential PET-OMat, finite-difference Hessian to precondition DFT's relaxation, 4 runs (4 atoms): 5 to 8 s each on 4 vCPUs (AMD EPYC), summing to 27 s.", "VASP, optB86b-vdW relaxation, 4 runs (4 atoms, 3 steps): from 51 s (500 k-points) to 2.0 min (2,916 k-points, spin-polarised) on 16 vCPUs (AMD EPYC), summing to 5.5 min.", "VASP, optB86b-vdW single point with band energies (4 atoms, 2,916 k-points, bands at 118 k-points, spin-polarised): 83 s on 16 vCPUs (AMD EPYC).", "Together these used 4.1 vCPU-hours."]}}